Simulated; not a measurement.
{"formula": "ZnV2O4", "space_group": "P1", "property": "orbital make-up of the electronic states", "method": {"name": "r²SCAN+U (U = 1 eV on V), with Löwdin's projections of the states", "program": "our DFT code", "known_error": "In our tests on eleven compounds of Cr to Ni, VASP's U, which acts on other orbitals than our DFT code's, gave the d states 1 to 9 points more of the valence edge, in one made the lowest empty state another band's, and moved the d states' centre up by up to 0.4 eV and the anion's p down by up to 0.6 in the five where those were compared, while another choice of orbitals often changes a share by 10 to 60% of itself."}, "notes": ["Our DFT code projects the states on free atoms' orbitals, made orthogonal by Löwdin's method, and our own script averages over energy, so counts and shares are approximate.", "A shell's centre is the mean energy of the middle 80% of its filled states, over all its element's atoms, and its marks are the means around their 10% and 90% points. Its count includes its share of the bonds, so a formally empty shell has one too.", "What a shell has below the lowest energy that is counted, as in the 2s bands of N, O and F, is left out, so its count can be short.", "In our tests against measurement (in arXiv:1505.05245 and arXiv:2007.11150), r²SCAN put the d states of Zn and Cd 1.6 to 3.2 eV too high.", "Energies are from the valence-band top, and states are counted down to −12 eV, or −17 for Zn 3d. A shell may have gaps between its marks, so its centre is a mean and needn't be a level. Weight in a distant band can pull a mark far out, and the centre too.", "The U lowers the filled states of the shell that it acts on and raises the empty ones, so these figures depend on its size.", "The shares of the highest filled and the lowest empty state are means over any states that are degenerate with them. Those within 0.3 eV can differ, since a flatter band nearby can outweigh that state.", "The rest of the states lies in shells that aren't named, such as most elements' outer s, or in no orbital, as between the atoms. Most metals' empty p shells aren't projected on, so their neighbours' counts and shares take in part of that weight.", "The remaining notes are on the crystal's structure and ground state.", "In our tests on oxides, the gap in r²SCAN with a U missed measured ones by 0.5 eV on average, and was about as often too wide as too narrow.", "r²SCAN+U can choose the wrong magnetic order, or give one to a crystal that really has none.", "With a U, an order of the d orbitals can distort a crystal far more than it really does."], "caution": "The crystal's structure or ground state is in some doubt; see the notes after the results.", "structure": {"cell": {"a": 5.949, "b": 5.959, "c": 19.765, "alpha": 98.15, "beta": 90.19, "gamma": 119.53}, "sites": [["Zn", "1a", 0, 0, 0], ["Zn", "1a", 0.0331, 0.5643, 0.0948], ["Zn", "1a", 0.1618, 0.3159, 0.4687], ["Zn", "1a", 0.2799, 0.0636, 0.844], ["Zn", "1a", 0.5354, 0.5657, 0.5938], ["Zn", "1a", 0.7518, 0.5004, 0.2508], ["Zn", "1a", 0.788, 0.0662, 0.3445], ["Zn", "1a", 0.908, 0.816, 0.7195], ["V", "1a", 0.0344, 0.5661, 0.5941], ["V", "1a", 0.0348, 0.0655, 0.5941], ["V", "1a", 0.074, 0.1304, 0.1884], ["V", "1a", 0.2469, 0.5005, 0.7511], ["V", "1a", 0.2873, 0.5668, 0.3439], ["V", "1a", 0.2888, 0.0634, 0.3437], ["V", "1a", 0.3212, 0.6302, 0.9398], ["V", "1a", 0.4144, 0.8159, 0.2206], ["V", "1a", 0.4984, 0.0005, 0.5019], ["V", "1a", 0.5376, 0.0681, 0.0944], ["V", "1a", 0.5393, 0.5637, 0.0948], ["V", "1a", 0.5718, 0.131, 0.6872], ["V", "1a", 0.6603, 0.3153, 0.9714], ["V", "1a", 0.7839, 0.0664, 0.8453], ["V", "1a", 0.7851, 0.567, 0.8447], ["V", "1a", 0.8239, 0.6303, 0.4358], ["O", "1a", 0.0766, 0.1761, 0.7842], ["O", "1a", 0.0804, 0.6896, 0.7864], ["O", "1a", 0.1115, 0.1941, 0.2859], ["O", "1a", 0.1225, 0.6996, 0.2842], ["O", "1a", 0.2075, 0.4359, 0.6529], ["O", "1a", 0.2124, 0.9366, 0.6536], ["O", "1a", 0.2453, 0.9382, 0.156], ["O", "1a", 0.2462, 0.4636, 0.1574], ["O", "1a", 0.3297, 0.6733, 0.5342], ["O", "1a", 0.333, 0.1926, 0.5363], ["O", "1a", 0.3553, 0.6918, 0.0374], ["O", "1a", 0.3678, 0.1975, 0.0353], ["O", "1a", 0.4618, 0.9362, 0.4037], ["O", "1a", 0.4659, 0.4363, 0.4021], ["O", "1a", 0.4915, 0.9628, 0.9081], ["O", "1a", 0.4928, 0.4382, 0.9067], ["O", "1a", 0.5735, 0.16, 0.2821], ["O", "1a", 0.5765, 0.6978, 0.2835], ["O", "1a", 0.6035, 0.6947, 0.7867], ["O", "1a", 0.6059, 0.1943, 0.7868], ["O", "1a", 0.7132, 0.4367, 0.1502], ["O", "1a", 0.7126, 0.9369, 0.1548], ["O", "1a", 0.736, 0.9388, 0.6528], ["O", "1a", 0.7391, 0.4578, 0.655], ["O", "1a", 0.8201, 0.6612, 0.0317], ["O", "1a", 0.8236, 0.1951, 0.0335], ["O", "1a", 0.8577, 0.1956, 0.5356], ["O", "1a", 0.8622, 0.6955, 0.5352], ["O", "1a", 0.9585, 0.4361, 0.906], ["O", "1a", 0.9587, 0.9357, 0.8995], ["O", "1a", 0.9882, 0.4382, 0.4019], ["O", "1a", 0.9929, 0.9578, 0.4041]], "relaxed_in": "r²SCAN+U (U = 1 eV on V)", "starting_structure": "a calculated one from the Materials Project"}, "values": {"filled_shells": {"Zn 3d": {"electrons_per_atom": 9.9, "centre_eV": -6.05, "lower_mark_eV": -7.0, "upper_mark_eV": -3.7}, "V 3d": {"electrons_per_atom": 3.1, "centre_eV": -2.58, "lower_mark_eV": -6.3, "upper_mark_eV": -0.3}, "O 2p": {"electrons_per_atom": 5.1, "centre_eV": -4.7, "lower_mark_eV": -6.9, "upper_mark_eV": -2.5}}, "shares_within_0.3_eV_of_the_valence_band_top_percent": {"V 3d": 72, "O 2p": 24, "Zn 3d": 1, "the rest": 2}, "shares_within_0.3_eV_of_the_conduction_band_bottom_percent": {"V 3d": 87, "O 2p": 10, "the rest": 3}, "shares_of_the_highest_filled_state_percent": {"V 3d": 70, "O 2p": 25, "Zn 3d": 1, "the rest": 3}, "shares_of_the_lowest_empty_state_percent": {"V 3d": 87, "O 2p": 10, "the rest": 4}, "other_spins_edge_below_the_valence_band_top_eV": 0.0, "other_spins_edge_above_the_conduction_band_bottom_eV": 0.03, "top_and_bottom_have_opposite_spins": true}, "ground_state": {"method": "r²SCAN+U", "program": "our DFT code", "energy_above_hull_meV_per_atom": 102, "magnetic_order": "ferrimagnetic"}, "notes_on_the_results": {"notes": ["The remaining notes are on the crystal's structure and ground state.", "The crystal's relaxation began in space group Cm with 56 atoms in the primitive cell, and didn't keep that symmetry.", "The crystal lies 102 meV per atom above another structure of this formula, one from the Materials Project in space group I4_1/a.", "Against the structure on which the magnetic orders were first compared, the lowest one's relaxation strains the crystal by up to 1.6% and shifts atoms by up to 0.09 Å.", "The electrons with a U may settle in several states, and this is the lowest that a search found in this cell."]}, "run_times": {"this_property": ["Our DFT code, r²SCAN+U single point with density of states (56 atoms, 75 k-points, 363-point k-mesh for the density of states, spin-polarised): 83 min on 16 vCPUs (Intel Xeon)."]}}